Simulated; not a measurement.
{"guest": "Hf", "face": "Mo₃Si(110)", "about": "Hf in place of Si, from the face inwards. That bears on whether it gathers at the face of a growing film of Mo3Si, or is buried in it. The face was cut from the crystal with a = 4.89 Å, with Si outermost.", "method": "Plane-wave PAW DFT in VASP 6.6.1, with its usual datasets at 450 eV. rev-vdW-DF2 made the structures, from the proposals of the learned potential PET-MAD. RPBE, BEEF-vdW and r²SCAN+rVV10 are single points on those, with all lengths scaled to each one's own lattice. The face is an ideal one, in a small cell with no other defect, and energies are electronic unless they say otherwise. The slab is Mo36Si16, 10.1 Å thick with its lowest 16 atoms held, in a cell of 0.68 nm² by 23.9 Å. Its k-mesh is 3×3 for structures and 4×4 shifted for energies, which are extrapolated from a Gaussian smearing of 0.2 eV, and have a dipole correction. The slab's runs have no spin, and each state was tested for a magnet from one start in rev-vdW-DF2. Against rev-vdW-DF2's, lengths are +0.8% in RPBE, +0.4% in BEEF-vdW, -0.2% in r²SCAN+rVV10. The guest is counted from solid Hf, and the atom that it replaces from solid Si, which needn't be in equilibrium with this compound.", "search": "One Si atom was replaced in each of 2 of its planes. At each site, PET-MAD relaxed 32 starts up to 1.5 Å off the site, and DFT the lowest one or two that stayed within 2.4 Å of it and left the other atoms on theirs. Any structure in which whole planes of the film had slid was set aside, even if lower, since these values are for the unfaulted film. The guest may be lower between the atoms, on top of the face, or where a neighbour has filled the site, none of which is sought here, and nor is any barrier.", "known_errors": ["Our check against measurements, mostly quoted ones, had only lone atoms in pure metals, with no halogen and only two on a lattice site. It added the interstitials' zero-point energies. For the deepest H's energy against the enthalpy of solution in the bulk, in 14 cases (H), rev-vdW-DF2 was off by a mean 0.11 eV (24% of their mean size), and by 21% in the changes between them, which met our mark. The first figure is 42% in RPBE, 52% in BEEF-vdW and 23% in r²SCAN+rVV10. For the face's state against the deepest, beside the enthalpy of segregation, in 15 cases (C, S, Si and H), rev-vdW-DF2 was off by a mean 0.29 eV (23% of their mean size), and by 56% in the changes between them, which missed our mark. The first figure is 25% in RPBE, 25% in BEEF-vdW and 30% in r²SCAN+rVV10. Those on a lattice site were off by 0.70 eV (50%) and 0.75 eV (79%), against measurements that we had marked beforehand as weak.", "In random samples, the differences between a case's states and tops moved by a mean 0.01 eV (1% of their mean size) and at most 0.10 eV, in 174 cases, with two more k-points each way in rev-vdW-DF2. Lone atoms' formation energies then moved by a mean 0.01 eV (1% of their mean size) and at most 0.14 eV, in 171 cases. The Bader charges' grid wasn't tested.", "Our DFT code, a second code with its own datasets, differed on the energies between states and tops by a mean 0.02 eV (1% of their mean size) and at most 0.14 eV, in 122 cases, and in r²SCAN+rVV10 by a mean 0.02 eV (1% of their mean size) and at most 0.15 eV, in 122 cases. It didn't repeat the formation energies.", "On lattice sites, a larger slab moved those differences in rev-vdW-DF2 by a mean 0.11 eV (13% of their mean size) and at most 0.53 eV, in 18 cases, and the formation energies by a mean 0.09 eV (5% of their mean size) and at most 0.59 eV, in 20 cases.", "Between the atoms, a larger slab moved those differences in rev-vdW-DF2 by a mean 0.08 eV (4% of their mean size) and at most 0.37 eV, in 9 cases, and the formation energies by a mean 0.05 eV (4% of their mean size) and at most 0.20 eV, in 9 cases.", "With three times the starts, on the same potential, 1 of 119 states and 1 of 15 tops were new or over 0.05 eV lower."], "sites": [{"site_under_the_outermost_atoms_Å": 0.0, "the_guest_lies": "in the site", "formation_energy_eV": {"rev-vdW-DF2": 1.47, "RPBE": 1.53, "BEEF-vdW": 1.52, "r²SCAN+rVV10": 1.71, "range": "0.24 eV, 15% of their mean size", "signs": "agree"}, "energy_over_that_at_3.2_Å_eV": {"rev-vdW-DF2": -0.3, "RPBE": -0.32, "BEEF-vdW": -0.33, "r²SCAN+rVV10": -0.23, "range": "0.10 eV, 34% of their mean size", "signs": "agree"}, "in_rev-vdW-DF2": {"move_off_the_site_Å": 0.39, "height_over_the_clean_face's_outermost_atoms_Å": 0.38, "nearest_neighbours_Å": {"Mo": [2.76, 2.76, 2.83, 2.86, 2.91, 2.91]}, "bader_charge_e": 0.74, "largest_move_of_a_film_atom_Å": 0.09, "it_and_its_neighbours_Å": "Hf 0.00 0.00 0.38; Mo 2.04 1.59 -0.60; Mo -0.82 -2.45 -0.60; Mo 0.75 -0.53 -2.29; Mo 2.20 -1.56 -0.56; Mo -0.74 2.02 -1.57; Mo -2.15 0.02 -1.57"}}, {"site_under_the_outermost_atoms_Å": 3.2, "the_guest_lies": "in the site", "formation_energy_eV": {"rev-vdW-DF2": 1.76, "RPBE": 1.85, "BEEF-vdW": 1.85, "r²SCAN+rVV10": 1.94, "range": "0.18 eV, 10% of their mean size", "signs": "agree"}, "in_rev-vdW-DF2": {"move_off_the_site_Å": 0.09, "height_over_the_clean_face's_outermost_atoms_Å": -3.14, "nearest_neighbours_Å": {"Mo": [2.72, 2.77, 2.77, 2.8, 2.81, 2.81, 2.83, 2.83, 2.85, 2.85, 2.86, 2.88]}, "bader_charge_e": 1.01, "largest_move_of_a_film_atom_Å": 0.19, "it_and_its_neighbours_Å": "Hf 0.00 0.00 -3.14; Mo -2.11 1.49 -2.28; Mo 2.16 -0.01 -1.41; Mo 0.73 -2.03 -1.41; Mo 2.15 -1.52 -4.09; Mo -0.76 -2.54 -4.08; Mo 2.15 1.56 -4.08; Mo 0.63 2.63 -2.33; Mo -2.27 -1.48 -2.33; Mo -0.74 2.03 -5.00; Mo -2.16 0.02 -5.00; Mo 0.74 -0.53 -5.85; Mo -0.73 0.51 -0.40"}}], "run_times": ["rev-vdW-DF2 single points on a crystal at several volumes in VASP, 3 runs (2 to 8 atoms): 280 to 710 s each on 16 vCPUs (AMD EPYC, Intel Xeon).", "RPBE single points on a crystal at several volumes in VASP, 3 runs (2 to 8 atoms): 23 to 120 s each on 16 vCPUs (AMD EPYC).", "BEEF-vdW single points on a crystal at several volumes in VASP, 3 runs (2 to 8 atoms): 395 to 517 s each on 16 vCPUs (AMD EPYC, Intel Xeon).", "r²SCAN+rVV10 single points on a crystal at several volumes in VASP, 3 runs (2 to 8 atoms): 334 to 455 s each on 16 vCPUs (AMD EPYC, Intel Xeon).", "a search with the learned potential PET-MAD, 3 runs (52 atoms): 40 to 52 s each on 16 vCPUs (AMD EPYC, Intel Xeon).", "rev-vdW-DF2 relaxation of a slab in VASP, with the learned potential PET-MAD choosing the steps, 4 runs (52 atoms): 652 to 1,158 s each on 16 vCPUs (AMD EPYC).", "rev-vdW-DF2 single point on a slab in VASP, with Bader's charges by critic2, 3 runs (52 atoms): 639 to 938 s each on 16 vCPUs (AMD EPYC, Intel Xeon).", "RPBE, BEEF-vdW and r²SCAN+rVV10 single points on a slab in VASP, 3 runs (52 atoms): 2,684 to 3,694 s each on 16 vCPUs (AMD EPYC).", "rev-vdW-DF2 test for spin in VASP, 3 runs (52 atoms): 1,137 to 2,262 s each on 16 vCPUs (AMD EPYC, Intel Xeon)."]}